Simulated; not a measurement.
{"formula": "Ba2NbO(PO4)2F", "space_group": "P2_1", "property": "large polarons", "method": {"name": "r²SCAN, by Fröhlich's model and Feynman's solution of it, from the band masses, the Born charges and the vibrations at Γ", "program": "dft", "known_error": "In our tests on six simple semiconductors and halides, the electrons' coupling lay within 20% of the value that follows from measurements in five (listed by Devreese, arXiv:cond-mat/0004497) and was half of it in CuCl (whose measured phonon we took from memory), and holes, edges of d or f bands and compounds of Pb, Bi or Po weren't tested."}, "notes": ["Masses are in electron masses, at the polar phonons' energy from each band edge, and α is the Fröhlich coupling. The model leaves out short-range forces, which can trap a carrier whatever its α.", "The remaining notes are on the crystal's structure and ground state.", "In a wide-gap oxide of Ti, V, Nb, Ta, Mo or W, the gap in r²SCAN is typically 0 to 15% below the measured edge of absorption, by our tests."], "caution": "Some of these results are doubtful; see the notes after them.", "values": {"electron_frohlich_coupling": 7.33, "electron_polaron_binding_meV": null, "electron_polaron_mass_m_e": null, "hole_frohlich_coupling": 9.7, "hole_polaron_binding_meV": null, "hole_polaron_mass_m_e": null, "mean_longitudinal_polar_phonon_meV": 55}, "structure": {"cell": {"a": 7.099, "b": 7.197, "c": 9.028, "beta": 90.75}, "sites": [["Ba", "2a", 0.1694, 0, 0.0663], ["Ba", "2a", 0.1725, 0.2166, 0.5733], ["Nb", "2a", 0.4757, 0.3561, 0.2517], ["P", "2a", 0.3025, 0.7186, 0.4269], ["P", "2a", 0.3052, 0.5054, 0.9273], ["O", "2a", 0.1778, 0.5785, 0.5026], ["O", "2a", 0.1783, 0.642, 0.0049], ["O", "2a", 0.1885, 0.8758, 0.359], ["O", "2a", 0.1927, 0.3457, 0.8616], ["O", "2a", 0.2401, 0.2838, 0.2681], ["O", "2a", 0.4302, 0.6032, 0.8093], ["O", "2a", 0.4334, 0.6238, 0.3103], ["O", "2a", 0.4526, 0.8018, 0.5382], ["O", "2a", 0.4598, 0.4262, 0.0373], ["F", "2a", 0.2422, 0.9468, 0.7714]], "relaxed_in": "r²SCAN", "starting_structure": "a calculated one from the Materials Project"}, "ground_state": {"method": "r²SCAN", "program": "dft", "energy_above_hull_meV_per_atom": 0, "magnetic_order": "none"}, "notes_on_the_results": {"notes": ["ε∞ is 2.94 and ε₀ is 9.70, and 1/ε∞ − 1/ε₀, as a mean over directions, is 0.237. The longitudinal polar modes that screen most lie between 20 and 142 meV. One mean stands for them only roughly.", "Electrons, at Γ: the conductivity mass is 2.7, and α uses ⟨√m⟩² = 3.4. Summed over the polar modes, α is 7.33, and with a mean phonon of 54 meV the length √(ħ/2mω) is 4.6 Å. The polaron is bound by 463 meV, and its mass is 270. With the band's anisotropy, the coupling is taken to add to the polaron's mass as α = 9.75 would in a round band. By direction and band, the masses run from about 1.6 to 20 or more, so one mass stands for them only roughly. The polaron's binding and mass count as no value, since so strongly coupled a carrier may well trap itself and hop, which a large polaron's model doesn't describe.", "Holes, at Γ: the conductivity mass is 5.4, and α uses ⟨√m⟩² = 6.0. Summed over the polar modes, α is 9.70, and with a mean phonon of 55 meV the length √(ħ/2mω) is 3.4 Å. The polaron is bound by 705 meV, and its mass is 940. With the band's anisotropy, the coupling is taken to add to the polaron's mass as α = 10.90 would in a round band. By direction and band, the masses run from about 2.9 to 10 or more, so one mass stands for them only roughly. The polaron's binding and mass count as no value, since so strongly coupled a carrier may well trap itself and hop, which a large polaron's model doesn't describe."]}, "run_times": {"this_property": ["r²SCAN DFPT Γ-point phonons, permittivity and Born charges with their ground state (30 atoms, 24 k-points, further k-points of its own for the field's response): 76 s on 16 vCPUs (AMD EPYC).", "r²SCAN single point with band energies, 3 runs (30 atoms, 24 k-points): from 6 s (bands at 10 k-points) to 29 s (bands at 105 k-points) on 16 vCPUs (AMD EPYC), summing to 46 s.", "Together these used 33 vCPU-minutes."]}}